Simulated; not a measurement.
{"material": "amorphous SiO₂/largely crystalline HfO₂ with an oxide layer of 75% B and 25% Tm", "family": "dipole layers between amorphous silica and largely crystalline hafnia", "design": {"dopant": "Tm", "codopant": "B", "share": 75}, "added_cations_1e14_per_cm2": {"B": 5.44, "Tm": 1.81}, "method": "Learned potentials made this structure. NEP89 quenched the two films, and PET-MAD relaxed them, and then, with every mass set to 25 u, melted the middle of the stack at 5000 K, held it at 3200 K for 4.5 ps, cooled it to 1400 K in 9 ps and then to 100 K, and relaxed it. r²SCAN in our DFT code at 500 eV (PAW, Γ point, dipole correction) then relaxed it for up to 12 steps, towards 0.12 eV/Å. Atoms tagged 0 stayed where the potentials put them, and those tagged 2 moved as one body. The undoped stacks' and crystalline oxides' values were calculated beforehand in our DFT code, with the same PAW files. A threshold shift is the vacuum step of a blank, which is the same stack with a layer of HfO₂, less this stack's. The learned potential is poor for open 4f shells, so it melted Lu in place of Tm, and only the DFT relaxation tells the two apart. There Tm is trivalent, with its 4f electrons held in the core, so their levels are left out of the gap.", "check_against_measurements": "This method missed its check: for six elements, differences between mean shifts were 0.32 V off, where 0.25 was allowed and predicting no change gives 0.44. That supports a large change's direction, and not its size. The other quantities are unchecked. No measured shift was compared for B. No measured shift was compared for Tm.", "limits": "There is no silicon channel, gate metal or fixed charge, and the layer was put at the interface by hand. The potentials have no explicit long-range electrostatics. PET-MAD's energies favour large dipoles more than r²SCAN's do, so it probably exaggerates differences between layers. The slab's free faces can set its gap. The melt's height is fixed by an assumed volume for each oxide, which the added thickness mostly repeats.", "note": "This is one small glass. Its step scatters from glass to glass by 0.6 to 1.2 V, depending on the layer, so only the mean of many is a prediction. A state's shares are as our DFT code divides it among the atoms, and another division would give other shares.", "caution": "Some of these results are doubtful; see the notes after them.", "zero_of_the_shifts": "The blank only adds HfO₂ to HfO₂, which should shift nothing, yet its vacuum step lies 0.26 ± 0.05 V from that of the stack with no layer, for an unknown cause. So the zero of these shifts is unsure by about that much, and those from the blank were mostly more negative than the measured ones. This layer's mean shift is negative from the blank and positive from the stack with no layer, so the calculation doesn't show which way it moves a threshold.", "threshold_shift_of_all_cells_V": {"mean": -0.228, "standard_error": 0.086, "cells": 127, "mean_from_the_stack_with_no_layer": 0.036}, "r2SCAN": {"vacuum_step_hafnia_less_silica_eV": -0.567, "slab_gap_eV": 4.322, "highest_filled_state_shares": {"O": 0.95, "Si": 0.0, "Hf": 0.05, "B": 0.0, "Tm": 0.0}, "lowest_empty_state_shares": {"O": 0.43, "Si": 0.01, "Hf": 0.55, "B": 0.01, "Tm": 0.01}, "threshold_shift_V": -1.017, "largest_force_left_eV_per_angstrom": 0.359, "dopants": {"B": {"effective_coordination_number": 3.12, "oxygen_bond_angstrom": 1.386, "share_of_its_oxygens_on_Si": 0.29, "share_of_its_oxygens_on_Hf": 0.65}, "Tm": {"effective_coordination_number": 5.75, "oxygen_bond_angstrom": 2.293, "share_of_its_oxygens_on_Si": 0.3, "share_of_its_oxygens_on_Hf": 0.8}}, "Si_O_Si_bridges": 42, "oxygens_on_one_Si": 12, "O_O_bonds": 0}, "structure_from_the_learned_potentials": {"cell_angstrom": [10.5, 10.5, 29.0], "elements": "O O Si O O O O Si O O O Si O O O Si O Si Si O O O O O O O Si O Si Si O O O Si O O Si O Si O Si O O O O Si O O Si O Si O O O O Si O O Si O O Si Si O O Si Si O Si Si O O O Hf O Hf O Hf Hf Hf Hf Hf O O O O O Hf O O O O O O O Hf O Hf O Hf O Hf O O Hf O Hf O Hf O O O Hf O O O O Hf O O O O O Hf O Hf Hf O O O Hf O Hf O O O O Hf O Hf O O O O B B O B O B B O Tm O O Tm O O O O B O O O", "tags": "01110110011110011111010011011001010100000110011000001100011110110000110111122212122222121112121122212221112212111122212212121121121111112222212111111111111111111111", "positions_angstrom": [[8.967, 6.445, 8.393], [9.95, 10.483, 13.342], [0.735, 2.054, 11.086], [5.021, 6.646, 10.031], [9.405, 0.626, 8.279], [10.038, 4.858, 12.929], [9.119, 4.95, 10.47], [9.169, 3.607, 6.524], [5.308, 5.463, 5.565], [0.808, 4.491, 15.944], [7.163, 9.098, 12.359], [7.444, 7.533, 12.042], [3.618, 7.763, 11.862], [7.286, 8.563, 8.157], [1.901, 3.538, 7.806], [1.043, 0.072, 13.214], [8.581, 0.144, 10.792], [2.02, 4.296, 9.199], [9.705, 10.406, 9.677], [2.77, 9.386, 9.839], [4.008, 9.13, 7.646], [3.584, 4.706, 9.345], [6.119, 5.39, 7.998], [0.86, 5.498, 9.066], [4.025, 10.444, 11.733], [7.703, 3.795, 12.469], [3.455, 10.267, 8.641], [8.66, 7.317, 16.107], [3.03, 9.202, 11.43], [6.698, 5.622, 6.446], [3.082, 10.198, 5.484], [0.537, 0.676, 10.249], [2.336, 0.606, 7.817], [7.439, 0.118, 11.909], [7.866, 4.524, 6.099], [1.364, 1.579, 12.545], [9.377, 0.523, 6.652], [7.292, 7.122, 6.09], [1.704, 3.716, 6.203], [3.676, 7.601, 5.35], [1.979, 0.696, 6.222], [1.679, 9.392, 12.32], [6.065, 6.771, 12.406], [3.804, 6.419, 7.53], [4.608, 0.813, 9.164], [4.018, 3.631, 12.799], [7.705, 0.867, 13.347], [8.884, 2.026, 6.2], [8.414, 7.812, 9.067], [9.402, 3.874, 8.109], [4.685, 5.792, 8.721], [0.396, 0.261, 6.075], [1.607, 3.218, 10.367], [2.785, 3.669, 13.883], [2.661, 4.949, 5.64], [9.754, 5.168, 9.014], [0.123, 4.007, 5.842], [9.803, 2.66, 11.474], [9.162, 8.897, 16.25], [6.278, 1.026, 11.244], [7.737, 7.444, 10.466], [7.172, 8.71, 6.523], [9.125, 4.084, 11.818], [4.132, 2.534, 11.527], [8.358, 9.813, 6.154], [4.127, 9.036, 6.029], [3.829, 6.07, 5.947], [2.122, 2.226, 5.646], [4.671, 6.545, 11.624], [4.72, 1.144, 10.871], [5.762, 9.239, 5.857], [9.705, 8.806, 9.356], [5.731, 7.148, 15.649], [7.156, 2.854, 14.107], [5.308, 3.366, 13.759], [3.857, 9.454, 22.115], [0.355, 5.572, 23.595], [2.104, 1.617, 23.218], [8.613, 2.402, 16.826], [7.352, 4.21, 22.125], [2.078, 5.771, 19.573], [2.105, 6.869, 23.223], [9.095, 5.62, 21.644], [7.357, 8.017, 23.65], [9.093, 0.369, 21.632], [0.355, 8.015, 23.646], [0.218, 6.374, 18.404], [0.354, 4.206, 22.12], [3.97, 10.075, 19.905], [0.367, 9.707, 19.95], [9.188, 1.958, 14.696], [5.608, 8.339, 21.834], [3.423, 7.213, 19.494], [2.104, 5.619, 21.64], [8.212, 1.479, 18.548], [9.068, 5.329, 19.387], [7.352, 2.764, 23.648], [7.354, 9.456, 22.115], [9.101, 3.093, 21.832], [5.536, 4.317, 19.177], [9.104, 8.339, 21.831], [0.354, 9.454, 22.117], [7.349, 0.322, 23.59], [9.351, 3.943, 17.942], [0.388, 6.475, 16.238], [0.445, 4.375, 19.969], [9.1, 1.619, 23.218], [5.603, 3.093, 21.834], [2.092, 0.044, 19.359], [5.606, 5.621, 21.642], [0.031, 1.935, 16.774], [2.486, 2.68, 16.46], [7.041, 5.925, 16.484], [5.368, 2.383, 19.069], [3.856, 0.32, 23.588], [2.106, 3.09, 21.829], [0.355, 2.763, 23.641], [8.997, 10.406, 19.389], [5.602, 0.37, 21.63], [3.855, 8.014, 23.646], [5.314, 4.843, 17.221], [2.105, 8.34, 21.831], [7.4, 4.245, 20.03], [5.606, 6.868, 23.228], [2.417, 8.761, 18.083], [5.696, 0.488, 19.428], [5.602, 1.615, 23.218], [7.252, 9.738, 19.999], [3.777, 4.534, 20.06], [0.346, 0.322, 23.588], [0.892, 3.312, 18.005], [1.717, 0.234, 14.685], [2.272, 9.236, 16.071], [5.783, 0.142, 17.473], [2.317, 6.876, 16.05], [4.642, 7.869, 17.599], [7.351, 5.573, 23.606], [9.103, 6.87, 23.227], [3.851, 2.762, 23.648], [3.855, 4.206, 22.122], [2.102, 0.367, 21.635], [6.816, 1.687, 15.946], [3.854, 5.572, 23.597], [1.449, 1.848, 19.18], [5.712, 1.1, 16.528], [4.839, 8.004, 16.215], [4.072, 5.13, 12.12], [8.942, 0.522, 14.223], [0.299, 8.666, 16.116], [3.258, 1.565, 16.619], [3.534, 7.98, 18.397], [7.737, 4.158, 15.62], [0.966, 2.673, 14.785], [0.042, 6.674, 14.282], [4.511, 1.633, 16.101], [3.248, 4.815, 16.022], [8.632, 10.084, 15.281], [8.946, 9.348, 17.773], [2.741, 0.448, 17.229], [4.111, 8.889, 15.485], [9.751, 6.164, 13.358], [7.563, 6.145, 18.338], [2.418, 4.692, 17.969], [8.649, 6.843, 12.856]]}, "structure_after_r2SCAN": {"cell_angstrom": [10.5, 10.5, 29.0], "elements": "O O Si O O O O Si O O O Si O O O Si O Si Si O O O O O O O Si O Si Si O O O Si O O Si O Si O Si O O O O Si O O Si O Si O O O O Si O O Si O O Si Si O O Si Si O Si Si O O O Hf O Hf O Hf Hf Hf Hf Hf O O O O O Hf O O O O O O O Hf O Hf O Hf O Hf O O Hf O Hf O Hf O O O Hf O O O O Hf O O O O O Hf O Hf Hf O O O Hf O Hf O O O O Hf O Hf O O O O B B O B O B B O Tm O O Tm O O O O B O O O", "tags": "01110110011110011111010011011001010100000110011000001100011110110000110111122212122222121112121122212221112212111122212212121121121111112222212111111111111111111111", "positions_angstrom": [[8.967, 6.445, 8.393], [10.075, 10.576, 13.302], [0.788, 2.04, 10.999], [5.037, 6.716, 9.975], [9.405, 0.626, 8.279], [10.101, 4.78, 12.874], [9.135, 4.978, 10.464], [9.169, 3.607, 6.524], [5.308, 5.463, 5.565], [1.066, 4.598, 15.785], [7.328, 9.098, 12.46], [7.519, 7.539, 12.066], [3.686, 7.806, 11.865], [7.286, 8.563, 8.157], [1.901, 3.538, 7.806], [1.161, 0.142, 13.162], [8.676, 0.114, 10.812], [2.033, 4.315, 9.186], [9.75, 10.384, 9.656], [2.797, 9.378, 9.836], [4.008, 9.13, 7.646], [3.596, 4.716, 9.339], [6.119, 5.39, 7.998], [0.86, 5.498, 9.066], [4.027, 10.498, 11.726], [7.734, 3.748, 12.346], [3.455, 10.267, 8.641], [8.858, 7.503, 15.942], [3.074, 9.226, 11.423], [6.698, 5.622, 6.446], [3.082, 10.198, 5.484], [0.607, 0.651, 10.179], [2.336, 0.606, 7.817], [7.546, 0.108, 11.942], [7.866, 4.524, 6.099], [1.466, 1.618, 12.435], [9.377, 0.523, 6.652], [7.292, 7.122, 6.09], [1.704, 3.716, 6.203], [3.676, 7.601, 5.35], [1.979, 0.696, 6.222], [1.723, 9.403, 12.306], [6.117, 6.811, 12.373], [3.804, 6.419, 7.53], [4.608, 0.813, 9.164], [4.193, 3.701, 12.707], [7.82, 0.949, 13.326], [8.884, 2.026, 6.2], [8.414, 7.812, 9.067], [9.402, 3.874, 8.109], [4.685, 5.792, 8.721], [0.396, 0.261, 6.075], [1.674, 3.215, 10.334], [2.925, 3.726, 13.717], [2.661, 4.949, 5.64], [9.754, 5.168, 9.014], [0.123, 4.007, 5.842], [9.845, 2.634, 11.344], [9.456, 9.033, 16.122], [6.346, 0.894, 11.208], [7.768, 7.495, 10.482], [7.172, 8.71, 6.523], [9.172, 4.038, 11.754], [4.342, 2.569, 11.492], [8.358, 9.813, 6.154], [4.127, 9.036, 6.029], [3.829, 6.07, 5.947], [2.122, 2.226, 5.646], [4.741, 6.609, 11.572], [4.803, 1.13, 10.85], [5.762, 9.239, 5.857], [9.729, 8.792, 9.309], [5.978, 7.26, 15.299], [7.286, 2.966, 14.088], [5.44, 3.583, 13.763], [4.366, 9.668, 21.933], [0.865, 5.787, 23.413], [2.614, 1.832, 23.036], [8.929, 2.53, 16.724], [7.862, 4.424, 21.943], [2.724, 5.865, 19.424], [2.615, 7.084, 23.041], [9.605, 5.834, 21.461], [7.867, 8.232, 23.468], [9.602, 0.583, 21.45], [0.864, 8.23, 23.464], [0.3, 6.555, 18.022], [0.864, 4.421, 21.938], [4.469, 10.346, 19.706], [0.873, 9.92, 19.776], [9.37, 2.093, 14.584], [6.117, 8.554, 21.652], [3.921, 7.408, 19.27], [2.613, 5.833, 21.458], [8.505, 1.553, 18.424], [9.501, 5.52, 19.178], [7.862, 2.979, 23.465], [7.864, 9.67, 21.933], [9.611, 3.308, 21.649], [6.117, 4.606, 18.928], [9.614, 8.554, 21.649], [0.863, 9.669, 21.934], [7.859, 0.537, 23.407], [9.701, 4.013, 17.851], [0.686, 6.587, 15.993], [0.925, 4.665, 19.744], [9.61, 1.833, 23.035], [6.113, 3.307, 21.652], [2.582, 0.263, 19.17], [6.116, 5.836, 21.459], [0.334, 2.052, 16.649], [2.805, 2.835, 16.276], [7.301, 6.093, 16.227], [5.938, 2.665, 18.792], [4.366, 0.534, 23.406], [2.616, 3.304, 21.646], [0.865, 2.977, 23.458], [9.475, 10.554, 19.24], [6.112, 0.584, 21.448], [4.365, 8.228, 23.463], [5.6, 5.01, 16.953], [2.615, 8.554, 21.649], [7.894, 4.391, 19.89], [6.116, 7.083, 23.046], [2.819, 8.905, 17.884], [6.253, 0.769, 19.254], [6.112, 1.83, 23.036], [7.735, 9.899, 19.839], [4.292, 4.717, 19.832], [0.856, 0.536, 23.406], [1.257, 3.502, 17.815], [1.926, 0.376, 14.571], [2.557, 9.331, 15.885], [6.043, 0.262, 17.353], [2.603, 7.034, 15.789], [5.013, 8.011, 17.284], [7.861, 5.787, 23.423], [9.613, 7.084, 23.045], [4.361, 2.976, 23.465], [4.364, 4.42, 21.94], [2.611, 0.581, 21.453], [7.075, 1.867, 15.912], [4.364, 5.786, 23.415], [1.909, 2.074, 18.992], [5.968, 1.22, 16.414], [5.132, 8.149, 15.888], [4.173, 5.174, 12.006], [9.094, 0.666, 14.175], [0.567, 8.778, 15.826], [3.529, 1.686, 16.408], [3.96, 8.153, 18.145], [8.021, 4.317, 15.456], [1.174, 2.776, 14.644], [0.214, 6.704, 14.052], [4.784, 1.697, 15.884], [3.623, 4.93, 15.781], [8.837, 10.28, 15.289], [9.411, 9.439, 17.675], [3.002, 0.585, 17.024], [4.382, 9.056, 15.209], [9.847, 6.113, 13.254], [7.732, 6.08, 18.134], [2.76, 4.917, 17.709], [8.678, 6.731, 12.827]]}, "notes_on_the_results": {"known_limit": "Where our DFT code holds a lanthanide's 4f shell in the core, it uses pslibrary's PAW files with an added f projector. That projector was set by agreement with VASP, so a repeat in VASP isn't wholly independent. "}, "run_times": ["melt and quench of 2 cells with the learned potential PET-MAD, 64 runs (164 atoms): 2,099 to 4,952 s each on 4 vCPUs (AMD EPYC, Intel Xeon).", "r²SCAN relaxation in our DFT code, 128 runs (164 atoms): 104 to 811 s each on 16 vCPUs (AMD EPYC, Intel Xeon).", "HSE06 single point in our DFT code, 4 runs (164 atoms): 453 to 1,046 s each on 16 vCPUs (AMD EPYC, Intel Xeon)."]}